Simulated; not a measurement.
{"formula": "Ca8N5", "space_group": "F-43m", "property": "magnetic ground state among collinear orders", "method": {"name": "r²SCAN", "program": "dft", "known_error": "On insulators without a U in our tests, it told rightly whether a magnet has a net moment or is an antiferromagnet in 124 of 135, missed measured ordered moments by 0.4 μB on average, and gave an order to 9 of 22 that really have none. Its competing phases and elements may have used any of our builds. Put on one zero, their energies agreed within 0.13 meV per atom in nine of ten, but about one magnetic run in fifty ended in another state."}, "notes": ["The moments are spins alone, and a site's is that within a sphere whose radius is about 0.4 of its atom's shortest bond.", "A label such as Ca1 counts that element's sites, in the structure's order."], "caution": "Some of these results are doubtful; see the notes after them.", "structure": {"cell": {"a": 10.195}, "sites": [["Ca", "16e", 0.1349, 0.1349, 0.1349], ["Ca", "16e", 0.6093, 0.6093, 0.6093], ["N", "4a", 0, 0, 0], ["N", "16e", 0.3776, 0.3776, 0.3776]], "relaxed_in": "r²SCAN", "starting_structure": "a calculated one from the Alexandria database"}, "values": {"magnetic_order": "antiferromagnetic", "kind_of_order_is_decided_in_this_method": true, "net_moment_μB_per_formula_unit": 0.0, "site_moments_μB": {"Ca1": [0.01, -0.01, 0.0], "Ca2": [0.02, -0.02], "N1": [0.07, -0.07], "N2": [0.03, -0.03, 0.01, -0.01]}, "list_of_orders": [{"order": "the ground state's order (spins opposed in half of the N1–N1 pairs at 7.21 Å)", "energy_meV_per_magnetic_atom": -9.9}, {"order": "parallel spins", "energy_meV_per_magnetic_atom": 0}]}, "ground_state": {"method": "r²SCAN", "program": "dft", "energy_above_hull_meV_per_atom": 44}, "notes_on_the_results": {"notes": ["By their coarse meshes of k-points, the list's energies can be several meV off.", "Spins are opposed in half of the N1–N1 pairs at 7.21 Å and in all at 10.20 Å. Each spin is spread over several atoms or lies between them. The spin density's absolute value adds up to 0.99 μB per formula unit, and the moments within atomic spheres, without their signs, to 0.19. The state that counts as parallel spins has a net moment of 1.00 μB per formula unit.", "This is the lowest state found from seven collinear starts. The list's distances and energies, per magnetic atom, are from rougher runs with fewer k-points, on the structure relaxed from parallel spins. With the full k-points, and relaxed only where that promised a gain, this state lies 9.8 meV per magnetic atom below parallel spins. Relaxing this order promised next to no gain, so its structure is the one to which the parallel start relaxed. Most of the moment lies outside the spheres of the atoms that count as magnetic, so these energies aren't couplings between those atoms' spins. The list leaves out the starts that lost their opposed spins, or that were compared only on other k-points. In the list, the state at 0 is a metal. The atoms that count as magnetic here are 1/5 of the N."]}}